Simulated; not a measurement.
{"formula": "YbGa2", "space_group": "P6_3/mmc", "property": "phonon spectrum", "method": {"name": "harmonic phonons by finite displacements in r²SCAN", "program": "Our DFT code for the forces and phonopy 4.13 for the interpolation, with our own scripts for the force constants and sums", "known_error": "In our tests on crystals that r²SCAN makes metals without moments, the entropy at 298 K was typically 2% from the measured one and at worst 13% too low (13 crystals), the highest optical frequency at Γ, without any longitudinal shift, typically 4% and at worst 14% (14), and the zone's boundary wasn't tested."}, "notes": ["The force constants are from frozen waves at 8 distinct wavevectors, on a superlattice that is at least 14 Å across.", "The electrons are smeared by 0.15 eV, which weakens any anomaly that comes from the Fermi surface.", "The sums over the modes are given whether or not the crystal survives to each temperature, and leave out anharmonicity, thermal expansion and the electrons' part.", "The k-points can move a metal's low modes far: in our tests a denser mesh raised one by half in one metal, and made a large imaginary one real in another.", "An instability that the Fermi surface causes between the calculated wavevectors could be missed, as could a weak one to a uniform strain.", "The Debye temperature is that of a Debye spectrum with the same mean frequency, and can lie far from the usual one, which rests on the sound waves.", "The dispersion's lines are in the reciprocal axes of the conventional cell, and run from Γ up to the wave that doubles the primitive cell. A point with * is interpolated, which is least sure for the lowest branches, and can make a real mode imaginary.", "The values leave out spin–orbit coupling.", "The remaining notes are on the crystal's structure and ground state.", "r²SCAN binds trivalent Yb too weakly, by about 0.6 eV for each Yb atom beyond its usual error, and divalent YbCl₂ by 0.4, in our tests against measurement. It also puts Yb's filled 4f levels too high, which narrows the gap of a compound of divalent Yb or closes it."], "caution": "The crystal's structure or ground state is in some doubt; see the notes after the results.", "structure": {"cell": {"a": 4.41, "c": 7.156}, "sites": [["Yb", "2b", 0, 0, 0.25], ["Ga", "4f", "1/3", "2/3", 0.0401]], "relaxed_in": "r²SCAN", "starting_structure": "a measured one from the Crystallography Open Database"}, "values": {"has_imaginary_modes": false, "highest_frequency_cm-1": 217, "optical_frequencies_at_gamma_cm-1": [91, 91, 113, 115, 116, 116, 116, 134, 136, 137, 137, 210, 210, 213, 213], "frequencies_at_zone_boundary_cm-1": {"M": [54, 64, 70, 76, 78, 88, 109, 114, 118, 131, 136, 142, 171, 175, 181, 193, 206, 207], "A": [60, 60, 60, 60, 66, 66, 118, 118, 131, 131, 131, 131, 136, 136, 211, 211, 211, 211], "L": [66, 66, 70, 70, 82, 82, 103, 103, 125, 125, 146, 146, 171, 171, 190, 190, 206, 206]}, "dispersion_cm-1": {"(ζ, 0, 0)": {"ζ = 0": [0, 0, 0, 91, 91, 113, 115, 115, 116, 116, 134, 136, 137, 137, 210, 210, 213, 213], "ζ = 1/8*": [24, 30, 42, 79, 89, 103, 113, 118, 121, 127, 129, 134, 137, 145, 209, 210, 211, 211], "ζ = 1/4": [45, 56, 61, 74, 85, 94, 108, 119, 120, 126, 133, 134, 149, 152, 204, 206, 209, 209], "ζ = 3/8*": [52, 59, 72, 77, 79, 90, 105, 119, 119, 130, 132, 140, 160, 166, 193, 198, 207, 207], "ζ = 1/2": [54, 64, 70, 76, 78, 88, 109, 114, 118, 131, 136, 142, 171, 175, 181, 193, 206, 207]}, "(ζ, ζ, 0)": {"ζ = 0": [0, 0, 0, 91, 91, 113, 115, 115, 116, 116, 134, 136, 137, 137, 210, 210, 213, 213], "ζ = 1/6*": [50, 57, 61, 79, 83, 91, 106, 124, 124, 126, 129, 138, 150, 153, 201, 201, 208, 210], "ζ = 1/4": [54, 67, 71, 71, 81, 90, 106, 117, 127, 135, 138, 142, 162, 163, 187, 189, 204, 214], "ζ = 1/3*": [62, 62, 70, 76, 76, 91, 111, 111, 125, 141, 143, 143, 172, 172, 176, 176, 201, 217], "ζ = 1/2": [54, 64, 70, 76, 78, 88, 109, 114, 118, 131, 136, 142, 171, 175, 181, 193, 206, 207]}, "(0, 0, ζ)": {"ζ = 0": [0, 0, 0, 91, 91, 113, 115, 115, 116, 116, 134, 136, 137, 137, 210, 210, 213, 213], "ζ = 1/8*": [16, 16, 17, 88, 88, 106, 115, 118, 118, 119, 134, 136, 137, 137, 210, 210, 213, 213], "ζ = 1/4*": [32, 32, 34, 81, 81, 94, 116, 121, 122, 122, 135, 136, 136, 136, 210, 210, 212, 212], "ζ = 3/8*": [46, 46, 50, 71, 71, 81, 117, 120, 127, 127, 134, 134, 136, 136, 211, 211, 212, 212], "ζ = 1/2": [60, 60, 60, 60, 66, 66, 118, 118, 131, 131, 131, 131, 136, 136, 211, 211, 211, 211]}}, "density_of_states": {"bin_width_cm-1": 20, "percent_of_modes": [0, 1, 7, 16, 9, 11, 18, 10, 6, 7, 15]}, "mean_frequency_cm-1": 128, "mean_frequency_by_element_cm-1": {"Yb": 90, "Ga": 147}, "debye_temperature_of_the_mean_frequency_K": 245, "widest_gap_cm-1": 0, "zero_point_energy_meV_per_atom": 23.8, "vibrational_free_energy_meV_per_atom": {"50 K": 23, "100 K": 17, "200 K": -7, "298 K": -43, "600 K": -197, "1000 K": -461}, "vibrational_entropy_J_per_K_mol_atoms": {"50 K": 5.4, "100 K": 15.6, "200 K": 30.3, "298 K": 39.7, "600 K": 56.8, "1000 K": 69.5}, "isochoric_heat_capacity_J_per_K_mol_atoms": {"50 K": 10.3, "100 K": 18.7, "200 K": 23.1, "298 K": 24.1, "600 K": 24.7, "1000 K": 24.9}, "isochoric_specific_heat_at_298_K_J_per_g_K": 0.231, "mean_on_site_force_constant_N_per_m": {"Yb": 95, "Ga": 97}, "rms_displacement_along_one_axis_at_298_K_Å": {"Yb": 0.089, "Ga": 0.091}, "rms_displacement_along_one_axis_at_0_K_Å": {"Yb": 0.035, "Ga": 0.044}, "rms_displacement_by_axis_at_298_K_Å": {"Yb": {"c": 0.085, "perpendicular to c": 0.091}, "Ga": {"c": 0.107, "perpendicular to c": 0.082}}}, "ground_state": {"method": "r²SCAN", "program": "our DFT code", "energy_above_hull_meV_per_atom": 0, "magnetic_order": "none"}, "notes_on_the_results": {"notes": ["The zone's boundary is listed only where a wave doubles the cell. The softest mode there has 67% of its kinetic energy on Yb and 33% on Ga. Yb moves furthest.", "The spectrum has no gap wider than 6 cm⁻¹.", "The remaining notes are on the crystal's structure and ground state.", "Only estimates put some other structures of this formula higher, so one may still be lower. They rest partly on a stored DFT result in VASP's r²SCAN, shifted by a fit to the scale of our DFT code's r²SCAN, and partly on a structure that a learned potential relaxed, and DFT didn't.", "Spin–orbit coupling takes the ground state's density of states at the Fermi level from 0.29 to 1.92 per eV per atom. So large a change may come from a sharp peak, and is then unreliable."]}, "run_times": {"this_property": ["Our DFT code, r²SCAN single point, 11 runs: from 21 s (6 atoms, 1,152 k-points) to 7.1 min (12 atoms, 576 k-points) on 4 vCPUs, summing to 34 min.", "Our DFT code, r²SCAN single point, 10 runs: from 16 s (6 atoms, 1,152 k-points) to 2.1 min (24 atoms, 288 k-points) on 16 vCPUs, summing to 16 min.", "Our DFT code, r²SCAN single point, 5 runs: from 5 s (12 atoms, 576 k-points) to 7 s (24 atoms, 288 k-points) on one H100 GPU, summing to 34 s.", "phonopy, phonon spectrum and thermal properties from given force constants (6 atoms): 2 s on 4 vCPUs (AMD EPYC).", "phonopy, phonon density of states from given force constants (6 atoms): 2 s on 4 vCPUs (AMD EPYC).", "phonopy, phonon dispersion from given force constants (6 atoms): 2 s on 4 vCPUs (AMD EPYC).", "Together these used 6.5 vCPU-hours and 34 s of an H100."]}}